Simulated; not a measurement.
{"series": "Loss of X from B(OiPr)2X as a radical, in the gas", "what_changes": "the ligand X", "about": "These values are gathered from the members' own records, and the series may have further members that aren't given here. A pair of members is compared in the methods that have both. The methods disagree on it if two put it in opposite orders, each by more than any stated margin, and it's otherwise too close to tell if one is within that margin. Signs are counted likewise. A percentage is null where the mean size is within the margin. Agreement between methods doesn't show that they're right.", "quantities": [{"quantity": "the reaction's enthalpy at 298 K, in kJ/mol", "methods_and_checks": ["Single points, in Gaussian bases, on PBE0-D3(BJ) structures, with shared vibrational and spin–orbit terms. CCSD(T) is in a triple-zeta basis, with MP2's correction to quadruple zeta. A member may never have been made. The check that follows covers only the members that are marked as within it. On 36 measured main-group bond enthalpies (nearly all to H, halogens or alkyls, and none of them to Ga or In), ωB97M-V is off by a mean of 10 kJ/mol (3.1%), and passes the marks that were set beforehand."], "members": [{"member": "BCl(OiPr)2 (X = Cl)", "ωB97M-V": 524.4, "PBE0-D3(BJ)": 505.9, "r²SCAN-D4": 501.9, "ωB97M(2)": 516.3, "CCSD(T)": 510.5}, {"member": "B(NMe2)(OiPr)2 (X = NMe2, dimethylamido)", "ωB97M-V": 480.4, "PBE0-D3(BJ)": 454.0, "r²SCAN-D4": 435.7, "ωB97M(2)": 478.1, "CCSD(T)": 475.7}, {"member": "B(OiPr)3 (X = OiPr, isopropoxo)", "ωB97M-V": 574.2, "PBE0-D3(BJ)": 542.4, "r²SCAN-D4": 533.0, "ωB97M(2)": 571.7, "CCSD(T)": 574.2}], "agreement": {"margin": 4.0, "all methods": {"on_each_member's_sign": {"agree": 3, "disagree": 0}, "on_each_pair's_order": {"agree": 3, "disagree": 0}}, "PBE0-D3(BJ) against ωB97M-V": {"on_each_member's_sign": {"agree": 3, "disagree": 0}, "on_each_pair's_order": {"agree": 3, "disagree": 0}, "mean_difference": -25.6, "mean_absolute_difference_as_percent_of_the_mean_size": 4.9, "mean_absolute_difference_in_changes_between_members_as_percent_of_their_mean_size": 14.2}, "r²SCAN-D4 against ωB97M-V": {"on_each_member's_sign": {"agree": 3, "disagree": 0}, "on_each_pair's_order": {"agree": 3, "disagree": 0}, "mean_difference": -36.1, "mean_absolute_difference_as_percent_of_the_mean_size": 6.9, "mean_absolute_difference_in_changes_between_members_as_percent_of_their_mean_size": 23.7}, "ωB97M(2) against ωB97M-V": {"on_each_member's_sign": {"agree": 3, "disagree": 0}, "on_each_pair's_order": {"agree": 3, "disagree": 0}, "mean_difference": -4.3, "mean_absolute_difference_as_percent_of_the_mean_size": 0.8, "mean_absolute_difference_in_changes_between_members_as_percent_of_their_mean_size": 6.2}, "CCSD(T) against ωB97M-V": {"on_each_member's_sign": {"agree": 3, "disagree": 0}, "on_each_pair's_order": {"agree": 3, "disagree": 0}, "mean_difference": -6.2, "mean_absolute_difference_as_percent_of_the_mean_size": 1.2, "mean_absolute_difference_in_changes_between_members_as_percent_of_their_mean_size": 14.8}}}, {"quantity": "the length of the bond that breaks, in Å", "methods_and_checks": ["Relaxed in PBE0-D3(BJ), in the DFT code. On 33 measured gas-phase bond lengths, PBE0-D3(BJ) is off by a mean of 0.009 Å (0.5%), and passes the marks that were set beforehand."], "members": [{"member": "BCl(OiPr)2 (X = Cl)", "PBE0-D3(BJ)": 1.78}, {"member": "B(NMe2)(OiPr)2 (X = NMe2, dimethylamido)", "PBE0-D3(BJ)": 1.41}, {"member": "B(OiPr)3 (X = OiPr, isopropoxo)", "PBE0-D3(BJ)": 1.364}]}]}